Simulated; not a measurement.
{"formula": "MgGeSiO5", "space_group": "C2/c", "property": "Bader charges", "method": {"name": "r²SCAN, with Bader's analysis of the density", "program": "our DFT code", "known_error": "In our tests on over 100 crystals, our DFT code's and VASP's mean charges of an element differed by 0.01 e in the median, and by about 0.3 e at most, in perchlorates, where our DFT code's match a calculation with all the electrons."}, "notes": ["Sites are numbered by element in the order of the structure's list, and are given only where an element's atoms differ by 0.05 e or more.", "A Bader charge is not an oxidation state: in a salt it's usually smaller, and in an alloy it also counts how the atoms share the space.", "Our own script averages the atoms' charges, and gives any maximum of the density on a bond between two like atoms of a non-metal or metalloid to those atoms.", "The remaining notes are on the crystal's structure and ground state.", "The gap in r²SCAN is typically 20 to 30% too narrow, by our tests."], "values": {"mean_charges_e": {"Mg": 1.77, "Ge": 2.65, "Si": 3.32, "O": -1.55}, "charges_of_unlike_sites_e": {"O1": -1.39, "O2": -1.59, "O3": -1.58}, "mean_basin_volumes_Å3": {"Mg": 5.1, "Ge": 5.8, "Si": 2.8, "O": 14.2}}, "structure": {"cell": {"a": 6.993, "b": 8.044, "c": 6.833, "beta": 117.78}, "sites": [["Mg", "4e", 0, 0.3115, 0.25], ["Ge", "4a", 0, 0, 0], ["Si", "4e", 0, 0.65, 0.25], ["O", "4e", 0, 0.0703, 0.25], ["O", "8f", 0.0257, 0.2366, 0.5658], ["O", "8f", 0.1942, 0.4872, 0.8606]], "relaxed_in": "r²SCAN", "starting_structure": "a calculated one from the Alexandria database"}, "ground_state": {"method": "r²SCAN", "program": "our DFT code", "energy_above_hull_meV_per_atom": 47, "magnetic_order": "none"}, "run_times": {"this_property": ["Our DFT code, r²SCAN single point with Bader charges (16 atoms, 256 k-points): 13 s on 16 vCPUs (AMD EPYC)."]}}